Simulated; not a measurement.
{"material": "P6₄22 TaSi₂(10-11) on Pnma Ni₂Si(001)", "family": "joints between two conductors", "design": {"substrate": "Ni2Si", "film": "TaSi2", "fit": 1}, "method": "One abrupt interface between two stoichiometric slabs in vacuum, at 0 K, with the film strained to the substrate. Indices are on the axes of each space group's standard setting. Each crystal was relaxed beforehand in r²SCAN+rVV10 in VASP. The learned potential PET-MAD ranked its faces and endings, and with D3 chose the arrangement, and but for magnetic metals and some other magnets set the film's thinning and inner displacements and each slab's far face, which DFT holds as they are. r²SCAN+rVV10 in our DFT code (PAW, 480 eV, dipole correction) relaxed up to 6 Å on each side of the interface, and the same atoms of each slab alone, for up to three pairs of endings. The values are those of the pair with the highest work of separation less the cost of its two cuts, which is the potential's less what the bare slabs gain in DFT.", "check_against_measurements": {"summary": "The works were compared with published values for 30 pairs. The 6 pairs of solid elements, whose values rest on estimated surface energies, were 0.27 J/m² off (root mean square), but the 24 of a metal on a carbide, nitride or boride, mostly measured as liquid drops and then raised by 28% (the median by which the solid metals' calculated surface energies exceed their liquids' measured surface tensions), were 1.3 J/m² too high on average, and their differences hardly beat predicting none (1.15 against 1.26 J/m²). The work functions of 41 faces, nearly all of elements, were 0.31 eV off, and 0.11 eV too low on average. Works between other compounds, and the distance, are unchecked. About a fifth of the library was added after this comparison: most of its magnets, ordered alloys and semimetals, every crystal of over 24 atoms, and those with Pr, Nd or a noble gas.", "properties": {"work of separation": {"bar": "missed, with an error in a change of 1.18 J/m², against a bar of 0.45 and 1.44 for predicting no change", "least_change_taken_as_resolved": "1.45 J/m²"}, "contact potential": {"bar": "missed, with an error in a change of 0.41 eV, against a bar of 0.30 and 0.82 for predicting no change", "least_change_taken_as_resolved": "0.45 eV"}}}, "warnings": ["Nothing tests how far the two crystals would react in time, or whether this interface could be grown. Other faces, endings or oxygen contents can give very different values."], "caution": "Some of these results are doubtful; see the notes after them.", "substrate": {"formula": "Ni2Si", "space_group": "Pnma", "lattice_lengths_A": [4.913, 3.698, 6.996], "face": "(001)", "cells_in_the_ending": 1, "outer_planes_before_relaxing": "Ni, Si at 0.6 Å, Ni at 1.0 Å, Ni at 1.9 Å", "on_the_relaxed_bare_face": "each element's outermost atom lies at a depth of 0.0 Å for Ni and 0.4 Å for Si", "bare_work_function_eV": 4.75}, "film": {"formula": "TaSi2", "space_group": "P6_422", "lattice_lengths_A": [4.767, 4.767, 6.553], "face": "(10-11)", "cells_in_the_ending": 1, "outer_planes_before_relaxing": "Si, TaSi at 0.5 Å, Ta at 1.1 Å, TaSi at 1.7 Å", "on_the_relaxed_bare_face": "each element's outermost atom lies at a depth of 0.0 Å for Si and 0.6 Å for Ta", "note": "The lattice lengths are the unstrained crystal's, and the bare levels the strained film's.", "bare_work_function_eV": 4.61}, "fit": "2 cells of TaSi₂(10-11) on 4 of Ni₂Si(001), with [1-210] along [100], in 72.7 Å² and 168 atoms; the film is strained by +3.0% and −4.5% in the plane and +1.1% along its normal", "values": {"work_of_separation_J_per_m2": 3.48, "shortest_distance_across_A": 2.17, "contact_potential_eV": -0.14}, "standard_errors": {"work_of_separation_J_per_m2": 0.12, "contact_potential_eV": 0.1, "shortest_distance_across_A": 0.02}, "definitions": {"work_of_separation_J_per_m2": "The energy to part the interface into two relaxed slabs, with the film still strained.", "shortest_distance_across_A": "The shortest distance between an atom of the substrate and one of the film.", "contact_potential_eV": "The film's work function less the substrate's, on the bare faces that join.", "standard_errors": "Rough allowances for tied endings, a field in a slab, charge in r²SCAN's bands or a semimetal's gap on the k-mesh. They aren't statistical, and leave out the method's own error."}, "search": ["the learned potential PET-MAD, with D3's dispersion, relaxed 126 placings of 9 pairs of endings, and has a work of separation of 3.96 J/m² for this one", "Ni₂Si ends, before relaxing and in one cell of its face, in Ni, Si at 0.6 Å, Ni at 1.0 Å, Ni at 1.9 Å", "TaSi₂ ends, before relaxing and in one cell of its face, in Si, TaSi at 0.5 Å, Ta at 1.1 Å, TaSi at 1.7 Å", "TaSi₂ is chiral, and the search may have laid it in either hand"], "other_endings": ["in the same DFT with Ni₂Si ending in Ni, Si at 0.4 Å, Ni at 1.0 Å, Ni at 1.6 Å, which ranks 0.03 J/m² behind: contact potential +0.05 eV and work of separation 3.44 J/m², with a bare work function of 4.57 eV for Ni₂Si and Si–Ni nearest across (its joined cell's furthest atom, of Si, moved 1.60 Å; less sure, for a rearranged joined cell)", "in the same DFT with Ni₂Si ending in Ni, Si at 0.4 Å, Ni at 1.0 Å, Ni at 1.6 Å and TaSi₂ ending in Si, Si at 0.7 Å, TaSi at 1.2 Å, Ta at 1.8 Å (the cut goes through a plane of Si₂, and leaves it partly filled, with Si), which ranks 0.09 J/m² behind: contact potential +0.06 eV and work of separation 3.24 J/m², with a bare work function of 4.57 eV for Ni₂Si, a bare work function of 4.63 eV for TaSi₂ and Si–Ni nearest across (its joined cell's furthest atom, of Si, moved 0.63 Å)", "another pair of endings ties with the first, in this ranking or in the potential's alone, so its values could have come first"], "bonding": "shortest distance across 2.17 Å (Si–Ni, the film's atom first); contacts within 1.17 times their covalent radii and 0.7 Å of both atoms' shortest: Si–Ni 17.9 per nm² at 2.17–2.69 Å, Si–Si 2.8 per nm² at 2.47–2.58 Å, Ta–Si 8.3 per nm² at 2.54–2.99 Å, Ta–Ni 8.3 per nm² at 2.56–2.82 Å", "structure": {"cell_A": [[0.0, 4.913, 0.0], [-14.792, 0.0, 0.0], [0.0, 0.0, 40.96]], "symbols": "Ni Si Ni Ni Si Ni Ni Si Ni Ni Si Ni Ni Si Ni Ni Si Ni Ni Si Ni Ni Si Ni Ni Si Ni Ni Si Ni Ni Si Ni Ni Si Ni Ni Si Ni Ni Si Ni Ni Si Ni Ni Si Ni Ni Si Ni Ni Si Ni Ni Si Ni Ni Si Ni Ni Si Ni Ni Si Ni Ni Si Ni Ni Si Ni Ni Si Ni Ni Si Ni Ni Si Ni Ni Si Ni Ni Si Ni Ni Si Ni Ni Si Ni Ni Si Ni Si Si Si Si Ta Ta Ta Si Si Si Si Si Si Ta Ta Ta Si Si Si Si Si Si Ta Ta Ta Si Si Si Si Si Si Ta Ta Ta Si Si Si Si Si Si Ta Ta Ta Si Si Si Si Si Si Ta Ta Ta Si Si Si Si Si Si Ta Ta Ta Si Si Si Si Si Si Ta Ta Ta Si Si", "substrate_atoms": 96, "positions_from_the_learned_potential_A": [[-10.17, 4.71, 6.76], [-8.32, 0.96, 7.25], [-8.32, 3.28, 7.63], [-10.17, 1.69, 8.42], [-10.17, 3.92, 8.85], [-8.32, 0.26, 9.54], [-8.32, 2.71, 10.09], [-10.17, 1.48, 10.73], [-10.17, 4.1, 11.12], [-8.32, 0.84, 11.95], [-8.32, 3.48, 12.33], [-10.17, 2.25, 12.98], [-10.17, 4.7, 13.59], [-8.32, 1.03, 14.23], [-8.31, 3.3, 14.59], [-10.19, 1.62, 15.46], [-10.18, 3.95, 15.74], [-8.32, 0.18, 16.48], [-8.32, 2.61, 16.95], [-10.2, 1.49, 17.77], [-10.25, 3.98, 18.01], [-8.26, 0.77, 18.92], [-8.32, 3.24, 19.08], [-10.25, 2.42, 20.2], [-6.47, 4.71, 6.76], [-4.62, 0.96, 7.25], [-4.62, 3.28, 7.63], [-6.47, 1.69, 8.42], [-6.47, 3.92, 8.85], [-4.63, 0.26, 9.54], [-4.62, 2.71, 10.09], [-6.47, 1.48, 10.73], [-6.47, 4.1, 11.12], [-4.62, 0.84, 11.95], [-4.62, 3.48, 12.33], [-6.47, 2.25, 12.98], [-6.47, 4.7, 13.59], [-4.62, 1.03, 14.23], [-4.62, 3.32, 14.61], [-6.46, 1.64, 15.45], [-6.45, 3.94, 15.81], [-4.62, 0.28, 16.52], [-4.6, 2.73, 17.04], [-6.41, 1.48, 17.75], [-6.42, 4.1, 18.12], [-4.56, 0.89, 19.1], [-4.62, 3.35, 19.31], [-6.49, 2.24, 20.01], [-2.77, 4.71, 6.76], [-0.93, 0.96, 7.25], [-0.93, 3.28, 7.63], [-2.78, 1.69, 8.42], [-2.77, 3.92, 8.85], [-0.93, 0.26, 9.54], [-0.93, 2.71, 10.09], [-2.77, 1.48, 10.73], [-2.77, 4.1, 11.12], [-0.92, 0.84, 11.95], [-0.92, 3.48, 12.33], [-2.77, 2.25, 12.98], [-2.77, 4.7, 13.59], [-0.92, 1.03, 14.23], [-0.92, 3.32, 14.63], [-2.78, 1.68, 15.41], [-2.77, 3.96, 15.84], [-0.92, 0.28, 16.47], [-0.94, 2.77, 17.13], [-2.78, 1.5, 17.64], [-2.79, 4.21, 18.12], [-0.94, 0.84, 18.86], [-0.76, 3.86, 19.98], [-2.55, 2.44, 19.72], [-13.87, 4.71, 6.76], [-12.02, 0.96, 7.25], [-12.02, 3.28, 7.63], [-13.87, 1.69, 8.42], [-13.87, 3.92, 8.85], [-12.02, 0.26, 9.54], [-12.02, 2.71, 10.09], [-13.87, 1.48, 10.73], [-13.87, 4.1, 11.12], [-12.02, 0.84, 11.95], [-12.02, 3.48, 12.33], [-13.87, 2.25, 12.98], [-13.87, 4.7, 13.59], [-12.02, 1.03, 14.23], [-12.04, 3.3, 14.62], [-13.86, 1.67, 15.44], [-13.87, 3.95, 15.86], [-12.02, 0.26, 16.57], [-12.07, 2.68, 17.08], [-13.88, 1.45, 17.7], [-13.87, 4.16, 18.15], [-12.05, 0.93, 19.21], [-12.16, 3.54, 19.59], [-14.04, 2.35, 19.78], [-13.37, 1.18, 34.13], [-1.02, 1.23, 34.2], [-10.64, 2.32, 33.61], [-0.59, 3.7, 33.12], [-12.84, 3.65, 33.03], [-10.05, 4.79, 32.42], [-14.67, 1.16, 31.8], [-12.15, 1.23, 31.86], [-9.41, 2.33, 31.34], [-11.51, 3.55, 30.7], [-13.97, 3.57, 30.72], [-1.27, 2.36, 30.06], [-13.3, 1.25, 29.56], [-10.78, 1.16, 29.51], [-0.6, 4.82, 28.95], [-12.6, 3.62, 28.37], [-10.08, 3.69, 28.32], [-14.73, 2.36, 27.82], [-9.42, 1.11, 27.19], [-11.88, 1.11, 27.18], [-13.96, 4.81, 26.55], [-11.23, 3.69, 26.08], [-1.31, 1.16, 26.03], [-13.3, 2.36, 25.43], [-10.54, 1.16, 24.84], [-0.61, 3.69, 24.78], [-12.67, 4.77, 24.32], [-14.72, 1.1, 23.71], [-9.81, 3.55, 23.74], [-11.91, 2.33, 22.99], [-1.8, 3.75, 22.51], [-14.07, 3.6, 22.47], [-11.26, 4.77, 22.07], [-1.05, 1.25, 21.46], [-13.3, 1.04, 21.35], [-10.05, 0.1, 19.96], [-5.97, 3.64, 34.13], [-8.42, 3.68, 34.2], [-3.25, 4.78, 33.61], [-7.99, 1.25, 33.12], [-5.44, 1.19, 33.03], [-2.65, 2.33, 32.42], [-7.27, 3.62, 31.8], [-4.75, 3.68, 31.86], [-2.01, 4.78, 31.34], [-4.11, 1.09, 30.7], [-6.58, 1.11, 30.72], [-8.67, 4.81, 30.06], [-5.9, 3.7, 29.56], [-3.38, 3.61, 29.51], [-8.0, 2.36, 28.95], [-5.2, 1.16, 28.37], [-2.68, 1.24, 28.32], [-7.33, 4.81, 27.82], [-2.02, 3.57, 27.19], [-4.48, 3.56, 27.18], [-6.57, 2.36, 26.55], [-3.82, 1.25, 26.07], [-8.71, 3.62, 26.05], [-5.9, 4.84, 25.45], [-3.13, 3.63, 24.86], [-8.03, 1.25, 24.82], [-5.24, 2.36, 24.31], [-7.35, 3.57, 23.79], [-2.41, 1.13, 23.69], [-4.47, 4.85, 23.03], [-9.23, 1.43, 22.32], [-6.68, 1.19, 22.59], [-3.88, 2.31, 21.92], [-8.4, 3.85, 21.55], [-5.93, 3.72, 21.55], [-3.08, 4.85, 20.55]], "relaxed_positions_A": [[-10.17, 4.71, 6.76], [-8.32, 0.96, 7.25], [-8.32, 3.28, 7.63], [-10.17, 1.69, 8.42], [-10.17, 3.92, 8.85], [-8.32, 0.26, 9.54], [-8.32, 2.71, 10.09], [-10.17, 1.48, 10.73], [-10.17, 4.1, 11.12], [-8.32, 0.84, 11.95], [-8.32, 3.48, 12.33], [-10.17, 2.25, 12.98], [-10.17, 4.7, 13.59], [-8.32, 1.03, 14.23], [-8.31, 3.29, 14.59], [-10.19, 1.6, 15.47], [-10.18, 3.91, 15.76], [-8.32, 0.18, 16.47], [-8.31, 2.6, 16.98], [-10.19, 1.45, 17.77], [-10.26, 3.97, 18.02], [-8.26, 0.83, 18.97], [-8.32, 3.29, 19.08], [-10.24, 2.41, 20.18], [-6.47, 4.71, 6.76], [-4.62, 0.96, 7.25], [-4.62, 3.28, 7.63], [-6.47, 1.69, 8.42], [-6.47, 3.92, 8.85], [-4.63, 0.26, 9.54], [-4.62, 2.71, 10.09], [-6.47, 1.48, 10.73], [-6.47, 4.1, 11.12], [-4.62, 0.84, 11.95], [-4.62, 3.48, 12.33], [-6.47, 2.25, 12.98], [-6.47, 4.7, 13.59], [-4.62, 1.03, 14.23], [-4.61, 3.31, 14.62], [-6.46, 1.62, 15.45], [-6.46, 3.9, 15.84], [-4.61, 0.25, 16.49], [-4.6, 2.71, 17.1], [-6.42, 1.45, 17.74], [-6.42, 4.11, 18.14], [-4.57, 0.89, 19.09], [-4.63, 3.38, 19.35], [-6.48, 2.27, 20.01], [-2.77, 4.71, 6.76], [-0.93, 0.96, 7.25], [-0.93, 3.28, 7.63], [-2.78, 1.69, 8.42], [-2.77, 3.92, 8.85], [-0.93, 0.26, 9.54], [-0.93, 2.71, 10.09], [-2.77, 1.48, 10.73], [-2.77, 4.1, 11.12], [-0.92, 0.84, 11.95], [-0.92, 3.48, 12.33], [-2.77, 2.25, 12.98], [-2.77, 4.7, 13.59], [-0.92, 1.03, 14.23], [-0.92, 3.31, 14.62], [-2.77, 1.65, 15.42], [-2.76, 3.91, 15.85], [-0.93, 0.26, 16.47], [-0.94, 2.74, 17.14], [-2.78, 1.46, 17.65], [-2.76, 4.18, 18.16], [-0.94, 0.82, 18.88], [-0.81, 3.81, 19.96], [-2.6, 2.37, 19.74], [-13.87, 4.71, 6.76], [-12.02, 0.96, 7.25], [-12.02, 3.28, 7.63], [-13.87, 1.69, 8.42], [-13.87, 3.92, 8.85], [-12.02, 0.26, 9.54], [-12.02, 2.71, 10.09], [-13.87, 1.48, 10.73], [-13.87, 4.1, 11.12], [-12.02, 0.84, 11.95], [-12.02, 3.48, 12.33], [-13.87, 2.25, 12.98], [-13.87, 4.7, 13.59], [-12.02, 1.03, 14.23], [-12.04, 3.3, 14.63], [-13.87, 1.64, 15.44], [-13.88, 3.89, 15.88], [-12.04, 0.23, 16.53], [-12.07, 2.66, 17.12], [-13.88, 1.42, 17.7], [-13.89, 4.14, 18.17], [-12.04, 0.91, 19.19], [-12.14, 3.5, 19.53], [-14.02, 2.33, 19.8], [-13.38, 1.16, 34.22], [-1.04, 1.2, 34.28], [-10.66, 2.3, 33.7], [-0.61, 3.68, 33.21], [-12.85, 3.62, 33.12], [-10.06, 4.77, 32.51], [-14.68, 1.14, 31.89], [-12.16, 1.21, 31.94], [-9.42, 2.31, 31.43], [-11.52, 3.53, 30.79], [-13.99, 3.55, 30.81], [-1.29, 2.33, 30.15], [-13.31, 1.23, 29.65], [-10.79, 1.13, 29.6], [-0.62, 4.8, 29.04], [-12.61, 3.6, 28.46], [-10.1, 3.67, 28.41], [-14.74, 2.33, 27.91], [-9.43, 1.09, 27.28], [-11.9, 1.09, 27.27], [-13.98, 4.79, 26.64], [-11.25, 3.69, 26.15], [-1.32, 1.15, 26.07], [-13.32, 2.33, 25.51], [-10.54, 1.13, 24.92], [-0.61, 3.68, 24.84], [-12.68, 4.75, 24.39], [-14.72, 1.08, 23.75], [-9.83, 3.53, 23.78], [-11.88, 2.32, 23.02], [-1.8, 3.75, 22.56], [-14.06, 3.56, 22.49], [-11.25, 4.74, 22.09], [-1.03, 1.25, 21.49], [-13.29, 1.02, 21.38], [-10.05, 0.08, 19.97], [-5.99, 3.62, 34.22], [-8.44, 3.66, 34.28], [-3.26, 4.75, 33.7], [-8.0, 1.23, 33.21], [-5.46, 1.17, 33.12], [-2.67, 2.31, 32.51], [-7.28, 3.6, 31.89], [-4.77, 3.66, 31.94], [-2.03, 4.76, 31.43], [-4.13, 1.07, 30.79], [-6.59, 1.09, 30.81], [-8.68, 4.79, 30.15], [-5.92, 3.68, 29.65], [-3.4, 3.59, 29.6], [-8.01, 2.34, 29.04], [-5.22, 1.14, 28.46], [-2.7, 1.21, 28.41], [-7.35, 4.79, 27.91], [-2.04, 3.54, 27.28], [-4.5, 3.54, 27.27], [-6.58, 2.34, 26.64], [-3.84, 1.25, 26.14], [-8.73, 3.6, 26.12], [-5.91, 4.81, 25.52], [-3.14, 3.64, 24.93], [-8.03, 1.23, 24.85], [-5.26, 2.34, 24.38], [-7.36, 3.54, 23.85], [-2.41, 1.12, 23.73], [-4.47, 4.86, 23.06], [-9.24, 1.4, 22.41], [-6.68, 1.15, 22.6], [-3.86, 2.33, 21.97], [-8.41, 3.8, 21.57], [-5.96, 3.68, 21.64], [-3.12, 4.85, 20.63]], "largest_force_eV_per_A": 0.034}, "notes_on_the_results": {"warnings": ["The joined cell has rearranged, moving an atom of Si in TaSi₂ by 2.5 Å, and another search could end elsewhere."]}, "run_times": ["structure search with the learned potential PET-MAD and D3 (168 atoms): 835 s on 16 vCPUs (AMD EPYC).", "r²SCAN+rVV10 relaxation of a slab in our DFT code, 7 runs (72 to 168 atoms): 89 to 903 s each on 16 vCPUs (AMD EPYC, Intel Xeon).", "r²SCAN+rVV10 single point of a slab in our DFT code, 7 runs (72 to 168 atoms): 45 to 426 s each on 16 vCPUs (AMD EPYC)."]}